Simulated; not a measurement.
{"material": "amorphous Sn₅₆Zn₄₄ oxide", "nominal_atomic_percent": {"O": 60.94, "Sn": 21.88, "Zn": 17.19}, "how_its_cells_were_made": "The learned potential PET-MAD-S 1.6 cooled 6 melts of about 100 atoms (starting temperature 3200 to 3600 K) at 70 to 80 K/ps, with its pressure corrected to DFT's, to 45% of their starting temperature, and then to 300 K in a few ps. VASP, in r²SCAN+rVV10 without spin, then relaxed each glass's atoms and volume at 0 K. Springs kept the hot anions from pairing. So fast a quench leaves more disorder than a real glass has, and the composition may really crystallise or unmix.", "cell": "Number 1 of 6. One cell's values scatter about the glass's.", "atoms_in_the_cell": {"O": 61, "Sn": 22, "Zn": 17}, "structure": {"method": "A learned potential's quench, last relaxed in r²SCAN+rVV10 by our DFT code.", "cubic_cell_side_angstrom": 10.726, "positions_angstrom": {"O": [[6.43, 2.59, 5.81], [7.36, 9.26, 2.16], [8.47, 4.87, 6.67], [1.18, 5.0, 10.5], [6.39, 3.33, 8.71], [1.05, 3.4, 8.49], [0.36, 8.63, 5.87], [3.35, 9.68, 8.59], [9.51, 7.67, 0.19], [10.57, 10.35, 7.67], [0.18, 6.39, 2.3], [1.66, 2.07, 1.17], [9.36, 10.49, 10.24], [8.88, 8.08, 7.65], [5.58, 8.23, 6.87], [7.66, 10.56, 7.64], [3.4, 2.89, 5.99], [5.2, 7.8, 3.79], [7.72, 9.49, 5.02], [5.88, 3.97, 3.72], [6.41, 8.96, 9.99], [1.13, 8.32, 9.06], [6.49, 3.45, 1.16], [9.87, 1.42, 2.31], [1.01, 9.85, 0.72], [5.09, 0.62, 2.11], [3.79, 2.71, 9.82], [4.51, 8.52, 1.01], [2.07, 7.58, 1.07], [2.62, 9.89, 5.56], [8.83, 5.31, 9.49], [5.85, 5.12, 6.56], [5.16, 0.38, 5.0], [1.93, 7.76, 3.85], [1.63, 1.04, 3.8], [3.76, 2.5, 3.13], [10.05, 0.36, 5.01], [7.45, 1.41, 3.05], [3.54, 0.06, 0.13], [9.31, 2.39, 10.67], [7.91, 5.99, 3.89], [2.15, 0.9, 7.31], [2.79, 7.56, 6.8], [3.6, 7.09, 9.49], [2.82, 9.77, 2.78], [6.68, 1.0, 10.54], [2.5, 5.19, 5.19], [9.13, 2.21, 8.01], [3.57, 5.64, 2.35], [9.1, 4.56, 1.61], [1.16, 1.1, 9.55], [0.5, 2.77, 6.01], [8.91, 3.43, 4.11], [0.76, 3.88, 3.36], [0.83, 5.85, 7.37], [4.89, 1.33, 7.79], [3.59, 4.82, 7.84], [6.58, 6.39, 1.26], [6.15, 6.45, 8.85], [10.34, 6.15, 5.08], [10.29, 9.29, 3.08]], "Sn": [[7.34, 4.99, 8.28], [5.64, 1.91, 3.71], [1.42, 6.82, 5.5], [8.19, 1.04, 9.27], [9.2, 9.68, 6.32], [1.78, 9.37, 7.33], [0.07, 0.9, 0.51], [3.05, 0.9, 2.05], [4.48, 6.72, 7.6], [8.28, 2.75, 1.78], [3.57, 7.79, 2.68], [7.26, 4.45, 5.08], [0.11, 8.2, 1.51], [1.21, 9.78, 4.15], [3.3, 0.94, 9.01], [9.82, 5.19, 3.42], [4.96, 3.3, 7.19], [0.29, 1.63, 7.73], [1.9, 4.11, 6.78], [2.8, 8.86, 10.4], [10.67, 2.16, 4.13], [6.05, 10.04, 0.89]], "Zn": [[10.23, 4.06, 9.82], [5.56, 4.95, 2.08], [1.78, 5.59, 1.48], [5.56, 7.22, 10.56], [1.69, 6.34, 9.11], [3.24, 0.99, 5.58], [6.97, 7.48, 2.92], [8.4, 6.1, 0.54], [2.06, 3.29, 10.35], [9.65, 6.4, 6.92], [9.88, 8.77, 9.33], [5.59, 2.67, 10.44], [8.48, 10.38, 3.36], [6.93, 8.64, 8.19], [2.8, 4.09, 3.63], [6.33, 0.71, 6.56], [5.69, 9.1, 5.12]]}}, "density": {"method": "The volume that VASP's r²SCAN+rVV10 gave after the learned potential's quench.", "known_error": "It was 4% from the measured density (root mean square) in 45 oxide glasses and dense films.", "g_per_cm3": 6.32}, "thermal_conductivity": {"method": "Calculated by the harmonic theory of Allen and Feldman, in r²SCAN+rVV10 without spin, by our plane-wave PAW DFT code. That relaxed the cell's atoms again at its volume, to 0.003 eV/Å, and found its force constants by perturbation theory, at 500 eV and Γ. They were interpolated to 4×4×4 wavevectors, with the long-ranged forces of the Born charges. A mode's diffusivity sums its couplings to the others by the heat flux, and we gave that sum's delta function a Gaussian's standard deviation of 1 meV, which is four spacings of the lower half of the modes. The modes have Bose–Einstein statistics, and the structure is frozen at every temperature. Anharmonicity, the long free paths of sound waves, any electrons' heat and a film's interfaces are left out.", "known_error": "It usually reads low, and it failed its check on films. For about 55 bulk oxide glasses at room temperature, it gave a median 0.8 of the measured value, and 0.65 to 1.1 for eight in ten. About a quarter of those were measured as diffusivities, which we multiplied by our own heat capacities. For 19 oxide and nitride films the median was 0.8 too, but that range was 0.5 to 1.6, and it predicted the changes between one laboratory's films no better than assuming none. In–Zn and In–Ga–Zn oxides read 0.45 to 0.75, and no oxide of Hf or Zr could be checked. Other temperatures are nearly unchecked, and the cold values can be much lower still, as Si₃N₄'s was at 100 K.", "at_300_k_w_per_m_k": 0.838, "along_x_y_and_z_at_300_k_w_per_m_k": [0.797, 0.864, 0.852], "by_temperature_w_per_m_k": {"100 K": 0.466, "150 K": 0.614, "200 K": 0.717, "250 K": 0.788, "300 K": 0.838, "400 K": 0.899, "500 K": 0.932, "600 K": 0.951}}, "dielectric_response": {"method": "Perturbation theory in r²SCAN+rVV10 by our DFT code, on a shifted 2×2×2 mesh, with the ions' part from the harmonic modes at Γ. One soft mode can dominate that part in a cell.", "known_error": "These weren't themselves checked against measurements. In 356 oxide cells both constants were a median 2% above those of a method in VASP, whose static constant erred by about 25% against measured oxides. That one was 1.6 to 1.8 times too high for five of nine films with much La or Zr, and only 0.4 to 0.6 of the four highest measured constants, those of Nb₂O₅, SrTa₂O₆, LaLuO₃ and a bismuth borate.", "electronic_dielectric_constant": 4.27, "static_dielectric_constant": 16.4, "mean_born_charges_e": {"O": -2.07, "Sn": 4.01, "Zn": 2.25}}, "run_times": ["r²SCAN+rVV10 relaxation, perturbation theory with a field and Allen–Feldman sums in our DFT code (100 atoms): 655 s on 16 vCPUs (AMD EPYC)."]}